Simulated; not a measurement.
{"step": "Ni(CH2CHCH2)(Cp)* → Ni(CH2CHCH2)* + (Cp)*", "abbreviations": {"Cp": "cyclopentadienyl, C5H5"}, "face": "Ni₂Al₃(10-11)", "about": "Part of a network of reactions for the thermal atomic layer deposition of Ni2Al3 on itself. The slab was cut from the crystal at rev-vdW-DF2's lattice (a = 4.023, c = 4.895 Å), and is 8.5 Å thick, with its lowest 56% of atoms held and Al outermost. In rev-vdW-DF2 it had the lowest surface energy of 27 endings of 9 low-index faces that aren't polar, each in its smallest cell, at chemical potentials midway between those of the film's equilibria with its two neighbouring solids. In rev-vdW-DF2's tests of this slab with Cl, CO and an adatom, a finer k-mesh than the energies' moved an energy of adsorption by up to 0.01 eV (0.9%), a wider cell (where the site was the same) by 0.01 eV (0.9%), and more held layers by 0.04 eV (2.9%), where the percentages are of those energies' mean size.", "method": "Plane-wave PAW DFT in our DFT code. rev-vdW-DF2 made the structures and vibrations, from starts that learned potentials proposed, and r²SCAN+rVV10, optB88-vdW and RPBE are single points on those structures. optB88-vdW is close kin to rev-vdW-DF2, so their agreement shows little, and RPBE has no dispersion, so it binds large fragments too weakly. A star marks what is adsorbed. Each fragment is alone in its cell on a clean face, where a film that grows is crowded and rough. Energies are electronic, with no zero-point energy unless they say so. The slab is Al60Ni30, with its lowest 50 atoms held, in a cell of 1.21 nm² by 27.5 Å, with a dipole correction. Its k-mesh is 2×2 shifted for structures and 3×3 for energies, which are extrapolated from a Gaussian smearing of 0.2 eV. Each energy had a search for lower electronic states. rev-vdW-DF2's also tested for a magnet, and the other methods have spin only where it found one. Wavenumbers are with the slab held still, so by the reduced mass the stretch of a bond to one of its atoms is too low, by up to about half where that atom is much the lighter. Reactants and products are each at their lowest found, and apart, from runs that aren't among those timed here. For a metal complex that any cycle doses, a whole silane, H2, O2, O3 and N2O, that is only among the forms in which it lands from the gas. Free molecules and solids were relaxed in rev-vdW-DF2 too, in cells and meshes of their own, and each method has one cutoff for them and the slab. Atoms count as bonded within 1.22 times the sum of their covalent radii plus 0.1 Å, and hollows of different stacking aren't told apart.", "search": "The learned potential PET-MAD began 32 scans, and refined the lowest, which it also tried at 24 other places. Another learned potential climbed from 32 copies of the lowest tops. DFT tried 1 of the lowest paths, and a lower one may exist. Moves between sites and conformers are taken to be faster than the step. One calculator jumped between all these structures, which is the likely cause of any warning on its trajectory's energy.", "known_errors": ["Against 15 barriers of small molecules on Ru, Rh, Ir and NiAl, derived from measurements (three are those of functionals that match molecular beams, one of them RPBE), the mean absolute error was 0.41 eV (46% of the mean size) in rev-vdW-DF2, 0.50 (55%) in r²SCAN+rVV10, 0.35 (39%) in optB88-vdW and 0.16 (18%) in RPBE. On average rev-vdW-DF2 put the 7 from the gas 0.56 eV (77%) too low, the 5 splittings on the surface 0.29 eV (31%) too low and the 3 recombinations 0.28 eV (22%) too high. In rev-vdW-DF2, 29 differences between them of over 0.2 eV (0.87 on average) were 58% off, and 86% had the right sign. So rev-vdW-DF2 missed our pass mark (0.2 eV and 25%, with differences under 50% off and 85% right in sign). RPBE met it. Trends between faces are barely tested. No measured case had a halogen, a precursor or a large ligand, or was on Mo or a silicide.", "In all 26 whole reactions that were checked against tabulated enthalpies (of metal halides, carbonyls and RuO₄), all four methods put the way from the gaseous precursor to the film too far uphill, by a mean 1.6 to 1.9 eV a molecule (47% to 57% of the mean size). Their spread doesn't show this error, and how it's shared among the steps is unknown.", "A random 162 steps were searched again on PET-MAD alone, about three times as hard and from another seed. In rev-vdW-DF2 its top was over 0.1 eV lower (about 14% of a typical barrier) in 24, and that much higher in 11. Only 10 of the lower ones were converged saddles that lead to the products, and those were at most 0.5 eV lower.", "As a test of the program alone, VASP made r²SCAN+rVV10 single points on the same structures for 1099 steps of smaller fragments without spin. Its barriers differed from our DFT code's by a mean 0.004 eV (0.6% of their mean size), and by at most 0.03."], "outcome": "The top is a saddle that was converged on DFT's forces, with a negative curvature along its mode. DFT relaxations from its two sides gave the structures before and after it. Those could stop at 0.05 eV/Å, so either may be a shelf and no true minimum. It's the highest point of a path of several stages, not all of which DFT followed.", "top_above_the_reactants_eV": {"rev-vdW-DF2": 0.53, "r²SCAN+rVV10": 0.67, "optB88-vdW": 0.52, "RPBE": 1.0, "range": "0.48 eV, 71% of their mean size (0.15 eV without RPBE)"}, "top_above_the_free_molecule_eV": {"rev-vdW-DF2": -0.63, "r²SCAN+rVV10": -0.59, "optB88-vdW": -0.75, "RPBE": 0.63, "range": "1.38 eV, 212% of their mean size (0.16 eV without RPBE)", "signs": "differ, but only by RPBE's"}, "reaction_energy_eV": {"rev-vdW-DF2": -2.86, "r²SCAN+rVV10": -2.86, "optB88-vdW": -2.9, "RPBE": -2.37, "range": "0.53 eV, 19% of their mean size (0.04 eV without RPBE)", "signs": "agree"}, "rates": {"about": "By transition-state theory, at kT/h over the highest in free energy of the top and the two sides, with no tunnelling, diffusion or count of equivalent paths. Where two fragments meet, a constant is per site, and is to be multiplied by both coverages. The adsorbate's atoms vibrate harmonically on a rigid slab, with imaginary modes and those under 50 cm⁻¹ raised to that, which understates the entropy of what is loosely bound.", "°C": [200, 300, 400], "forward": {"rev-vdW-DF2_zero_point_change_to_the_top_eV": -0.09, "rev-vdW-DF2_prefactor_over_the_top_at_300_°C_per_s": "1.7e+12", "log10_rate_constant_per_s": {"rev-vdW-DF2": [7.5, 8.4, 9.0], "r²SCAN+rVV10": [6.0, 7.1, 7.9], "optB88-vdW": [7.7, 8.5, 9.1], "RPBE": [2.5, 4.2, 5.4], "range": [5.2, 4.3, 3.7], "range_without_RPBE": [1.7, 1.4, 1.2]}}, "backward": {"rev-vdW-DF2_zero_point_change_to_the_top_eV": -0.08, "rev-vdW-DF2_prefactor_over_the_top_at_300_°C_per_s": "8.8e+12", "log10_rate_constant_per_s": {"rev-vdW-DF2": [-22.3, -16.2, -11.8], "r²SCAN+rVV10": [-23.8, -17.4, -12.9], "optB88-vdW": [-22.7, -16.4, -12.1], "RPBE": [-22.1, -16.0, -11.7], "range": [1.7, 1.4, 1.2], "range_without_RPBE": [1.5, 1.2, 1.1]}}, "from_the_gas": {"about": "Of an ideal gas that is trapped at every collision, and then either leaves or takes this step, on 15 sites a nm².", "collisions_per_site_and_s_at_10_Pa": [6300.0, 5700.0, 5300.0], "log10_chance_per_collision": {"rev-vdW-DF2": [0.0, 0.0, -0.2], "r²SCAN+rVV10": [0.0, -0.1, -0.4], "optB88-vdW": [0.0, 0.0, 0.0], "RPBE": [-11.1, -10.1, -9.3], "range": [11.1, 10.1, 9.3], "range_without_RPBE": [0.0, 0.1, 0.4]}}}, "in_rev-vdW-DF2": {"apart": {"Ni(CH2CHCH2)(Cp)*": "C to 1 Al (×2)", "Ni(CH2CHCH2)*": "Ni to 4 Al; C to 1 Al", "(Cp)*": "C to 1 Al (×3)"}, "along_the_path": {"before": {"eV_against_the_top_on_the_structures_mesh": -0.26, "parting_Ni1–C18_Å": 2.13, "bonded": "C to 1 Al (×3)"}, "top": {"eV_against_the_top_on_the_structures_mesh": 0.0, "parting_Ni1–C18_Å": 2.2, "bonded": "Ni to 1 Al; C to 1 Al (×3)"}, "after": {"eV_against_the_top_on_the_structures_mesh": -2.03, "parting_Ni1–C18_Å": 2.74, "bonded": "Ni to 4 Al and 1 Ni; C to 1 Al (×5)"}}, "at_the_top": {"bonds_to_the_slab_Å": {"Ni1–Al(s)": [2.93], "C10–Al(s)": [2.19], "C16–Al(s)": [2.11], "C18–Al(s)": [2.0]}, "own_bonds_Å": {"Ni1–C2": 2.04, "Ni1–C5": 1.94, "C2–C5": 1.42, "Ni1–C7": 2.08, "C5–C7": 1.42, "C10–C12": 1.47, "C12–C14": 1.37, "Ni1–C16": 2.24, "C14–C16": 1.47, "Ni1–H17": 1.77, "C16–H17": 1.16, "Ni1–C18": 2.2, "C10–C18": 1.53, "C16–C18": 1.53, "Ni1–H19": 1.69, "C18–H19": 1.2}, "bader_charge_e": -1.6, "bader_charges_e": {"Ni1": 0.4, "C2": -0.14, "C5": -0.08, "C7": -0.16, "C10": -0.46, "C12": -0.06, "C14": -0.07, "C16": -0.56, "C18": -0.63}, "work_function_eV": {"clean": 3.87, "with_it": 3.52}, "largest_move_of_a_slab_atom_Å": 0.36, "wavenumbers_cm-1": "72i 39 68 76 97 101 127 143 223 257 293 308 355 387 404 486 518 603 646 679 724 733 746 791 821 851 853 874 889 899 919 925 964 991 1001 1053 1084 1178 1200 1203 1279 1324 1369 1382 1445 1463 1480 2028 2396 2976 3011 3019 3034 3082 3103 3104 3108", "structure_Å": "Ni1 0.00 0.00 2.59; C2 -0.96 -1.52 3.54; H3 -1.93 -1.32 4.01; H4 -0.93 -2.40 2.88; C5 0.23 -1.08 4.18; H6 0.17 -0.48 5.10; C7 1.46 -1.18 3.47; H8 2.36 -0.72 3.89; H9 1.62 -2.02 2.79; C10 -1.48 3.21 2.23; H11 -2.49 3.20 2.68; C12 -0.42 3.92 2.96; H13 -0.56 4.88 3.45; C14 0.77 3.26 2.86; H15 1.73 3.61 3.25; C16 0.62 2.07 2.00; H17 1.29 1.15 2.21; C18 -0.88 1.87 1.83; H19 -1.31 1.07 2.61; Al(s) -0.61 -1.37 0.07; Al(s) -1.90 4.08 0.26; Al(s) 1.47 2.23 0.08; Al(s) -1.37 1.21 0.00"}}, "notes": ["Ni(CH2CHCH2)(Cp)* is taken as it lands from the gas, with no full bond from its Ni to the slab. A form with one may be much lower, and may be the one in which it lands on another face."], "run_times": ["a search for a fragment's poses with the learned potential PET-MAD (109 atoms): 1,379 s on 16 vCPUs (Intel Xeon).", "a search for a step's saddles with the learned potential PET-MAD (109 atoms): 3,463 s on 16 vCPUs (Intel Xeon).", "rev-vdW-DF2 search for a saddle and its ends in our DFT code, with the learned potential PET-MAD choosing the steps (109 atoms): 674 s on 16 vCPUs (AMD EPYC).", "rev-vdW-DF2 relaxation of a slab in our DFT code (90 atoms): 31 s on 16 vCPUs (AMD EPYC).", "rev-vdW-DF2 single point on a slab in our DFT code, with a search for lower electronic states, 3 runs (90 to 109 atoms): 22 to 587 s each on 16 vCPUs (AMD EPYC, Intel Xeon).", "r²SCAN+rVV10 single point on a slab in our DFT code, with a search for lower electronic states, 2 runs (90 to 109 atoms): 209 to 211 s each on 16 vCPUs (Intel Xeon).", "optB88-vdW single point on a slab in our DFT code, with a search for lower electronic states, 2 runs (90 to 109 atoms): 51 to 123 s each on 16 vCPUs (AMD EPYC, Intel Xeon).", "RPBE single point on a slab in our DFT code, with a search for lower electronic states, 2 runs (90 to 109 atoms): 66 to 205 s each on 16 vCPUs (Intel Xeon).", "searches for saddles and their ends with a learned potential, and not DFT (109 atoms): 12 s on one shared H100.", "rev-vdW-DF2 force constants of an adsorbate by finite differences in our DFT code, 4 runs (109 atoms): 409 to 1,046 s each on 16 vCPUs (AMD EPYC, Intel Xeon)."]}